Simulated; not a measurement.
{"material": "amorphous Hf₈₃Si₁₁Y₆ oxide", "family": "amorphous high-κ oxides", "design": {"base": "Hf", "second": "Y", "second_percent": 6, "third": "Si", "third_percent": 11, "fourth": null, "fourth_percent": 0, "nitrogen": 0}, "nominal_atomic_percent": {"Hf": 27.95, "O": 66.33, "Si": 3.7, "Y": 2.02}, "method": "One cell of this glass, which learned potentials quenched from the melt and DFT then relaxed. One cell's values scatter about the glass's. Springs kept the hot anions from pairing. So fast a quench leaves more disorder than a real glass has, and the composition may really crystallise or unmix. VASP then calculated the cells in r²SCAN+rVV10 at one k-point, without spin. A cell counts as relaxed if no force is over 0.15 eV/Å. A learned potential proposes how the ions follow a strain or a field, and directions in which it slides are pinned. That can leave one cell's modulus a fifth too high. The moduli are Voigt's averages, an upper bound. Neighbours are counted within 1.32 times the cation's usual distance to its three nearest anions, and their means are over the cations. The mean bond length averages each kind of bond's median. The formation energy is from the elements' crystals and molecules, whose runs had their own cutoff and k-meshes, with no correction. The electrons' responses are plain r²SCAN's. The spectrum is of independent electrons on a finer mesh, with the empty bands raised by HSE06's shift. Tauc's line is fitted where α is 30,000 to 200,000 per cm, and no gap is given where it ends well below the cells' lowest transitions. The index is at 633 nm, from ε∞ in a finite field, with that spectrum's dispersion.", "check_against_measurements": {"summary": "Against measurements on dense films and bulk glasses of oxides and oxynitrides, this method's mean error, and its root-mean-square error in a change, were: density 1% low and 5% (45 cases); Young's modulus 18% low and 21% (29 cases); index 1% high and 3% (34 cases); dielectric constant κ 3% low and 37% (76 cases); Tauc gap 13% low and 23% (31 cases, and 1 with no value). Over amorphous materials of all sorts, they were 1% high and 2% for 50 bond lengths, and 1% high and 13% for 53 coordination numbers. No formation energy or thermal conductivity was compared.", "properties": {"density": {"bar": "met", "least_change_taken_as_resolved": "12%"}, "Young's modulus": {"bar": "missed, with an error in a change of 21% (23% among films), against a bar of 11% and 64% for predicting no change", "least_change_taken_as_resolved": "26%"}, "refractive index": {"bar": "missed, with an error in a change of 4.1% among films, against a bar of 3.5% and 19% for predicting no change", "least_change_taken_as_resolved": "7%"}, "dielectric constant κ": {"bar": "missed, with an error in a change of 37% (45% among films), against a bar of 15% and 90% for predicting no change", "least_change_taken_as_resolved": "57%"}, "Tauc gap": {"bar": "missed, with an error in a change of 23%, against a bar of 9% and 39% for predicting no change", "least_change_taken_as_resolved": "26%"}, "mean bond length": {"bar": "missed, with an error in a change of 2.7% among films, against a bar of 2% and 22% for predicting no change", "least_change_taken_as_resolved": "4%"}, "mean coordination number": {"bar": "missed, with an error in a change of 13% (15% among films), against a bar of 10% and 69% for predicting no change", "least_change_taken_as_resolved": "17%"}}}, "atoms_in_the_cell": {"Hf": 28, "O": 67, "Si": 4, "Y": 2}, "density_g_per_cm3": 8.678, "youngs_modulus_gpa": 154.155, "mean_coordination": 6.265, "mean_bond_length_angstrom": 2.09, "formation_energy_ev_per_atom": -3.658, "static_dielectric_constant": 17.437, "refractive_index": 2.05, "tauc_gap_ev": 5.513, "bulk_modulus_gpa": 118.365, "shear_modulus_gpa": 60.079, "electronic_dielectric_constant": 4.085, "hse06_gap_between_levels_at_gamma_ev": 5.3, "failures": [], "structure_from_the_learned_potential": {"cubic_cell_side_angstrom": 10.738, "positions_angstrom": {"Hf": [[2.803, 3.849, 0.487], [9.433, 4.214, 10.125], [7.243, 8.562, 4.024], [9.021, 8.172, 7.053], [2.74, 8.012, 0.367], [1.221, 6.866, 5.164], [9.473, 1.752, 1.492], [4.11, 2.203, 2.998], [6.238, 0.391, 1.443], [1.875, 5.922, 8.653], [6.139, 3.556, 0.532], [10.695, 3.794, 6.486], [7.444, 2.699, 7.911], [1.849, 0.517, 0.405], [10.436, 0.512, 8.026], [5.531, 0.692, 5.999], [4.641, 0.422, 9.212], [6.372, 7.822, 0.809], [2.55, 8.828, 7.974], [3.672, 8.989, 3.491], [9.077, 0.481, 4.971], [9.935, 7.682, 10.0], [0.541, 6.009, 1.626], [5.557, 5.202, 8.474], [0.351, 9.413, 2.994], [7.176, 3.098, 4.132], [3.302, 3.003, 8.017], [7.8, 10.269, 9.505]], "O": [[2.01, 4.02, 9.335], [3.897, 1.039, 7.324], [5.3, 2.21, 4.704], [4.396, 7.986, 1.462], [7.539, 2.056, 5.924], [9.645, 9.481, 8.961], [8.731, 1.866, 3.401], [8.176, 0.424, 0.68], [5.429, 3.156, 7.776], [4.033, 10.488, 4.98], [0.999, 7.906, 8.925], [9.11, 9.438, 3.744], [0.117, 0.214, 1.529], [3.262, 1.819, 9.748], [5.322, 8.044, 4.366], [2.27, 2.36, 4.004], [2.643, 7.408, 6.598], [0.291, 7.14, 3.27], [4.424, 3.744, 1.732], [2.361, 5.987, 0.608], [3.662, 5.029, 7.565], [1.78, 2.781, 6.77], [1.382, 10.312, 7.293], [5.917, 9.852, 10.467], [0.744, 5.575, 7.067], [0.179, 0.347, 4.179], [8.192, 3.141, 0.689], [10.59, 7.953, 5.955], [9.251, 5.808, 1.029], [6.983, 10.339, 5.027], [6.39, 0.69, 8.073], [7.914, 7.075, 5.608], [7.169, 4.098, 9.507], [2.973, 9.88, 9.971], [0.148, 5.715, 10.061], [10.656, 3.151, 0.552], [8.094, 4.465, 2.959], [4.638, 9.266, 8.016], [0.959, 4.713, 4.77], [3.33, 7.294, 9.271], [3.616, 4.41, 4.244], [9.558, 3.609, 8.204], [10.268, 1.714, 6.304], [6.577, 9.344, 2.269], [5.726, 1.643, 10.586], [0.566, 7.936, 0.873], [5.514, 6.889, 7.158], [2.546, 2.05, 1.448], [4.441, 0.318, 2.388], [5.916, 7.147, 9.579], [9.175, 10.174, 6.67], [2.946, 7.084, 3.964], [0.631, 0.932, 9.691], [7.251, 4.91, 7.27], [8.973, 4.471, 5.472], [1.826, 9.255, 4.375], [9.073, 6.809, 8.462], [6.609, 5.629, 1.0], [6.305, 2.279, 2.382], [8.661, 1.28, 8.862], [4.567, 4.35, 10.084], [8.153, 8.435, 10.736], [6.431, 4.957, 4.872], [7.17, 8.857, 8.001], [7.622, 7.144, 2.578], [1.644, 4.395, 2.35], [2.273, 9.537, 1.83]], "Si": [[5.764, 8.082, 8.215], [2.114, 3.997, 3.884], [7.699, 5.432, 5.811], [7.917, 5.679, 1.992]], "Y": [[4.438, 6.171, 5.289], [1.935, 0.683, 5.466]]}}, "structure_relaxed_by_dft": {"cubic_cell_side_angstrom": 10.677, "positions_angstrom": {"Hf": [[2.769, 3.791, 0.457], [9.364, 4.228, 10.034], [7.198, 8.506, 4.024], [8.97, 8.138, 7.052], [2.711, 7.95, 0.352], [1.205, 6.866, 5.114], [9.451, 1.772, 1.477], [4.074, 2.202, 2.998], [6.2, 0.387, 1.452], [1.879, 5.898, 8.581], [6.104, 3.534, 0.526], [10.638, 3.781, 6.432], [7.401, 2.674, 7.866], [1.844, 0.497, 0.423], [10.37, 0.543, 7.99], [5.496, 0.683, 5.985], [4.613, 0.424, 9.173], [6.328, 7.775, 0.815], [2.549, 8.792, 7.914], [3.652, 8.931, 3.463], [9.031, 0.467, 4.94], [9.879, 7.649, 9.976], [0.527, 5.922, 1.592], [5.527, 5.181, 8.417], [0.334, 9.321, 2.958], [7.152, 3.076, 4.112], [3.284, 2.985, 7.97], [7.761, 10.219, 9.48]], "O": [[1.977, 3.994, 9.249], [3.849, 1.025, 7.302], [5.283, 2.191, 4.69], [4.366, 7.935, 1.459], [7.519, 2.032, 5.894], [9.608, 9.434, 8.92], [8.691, 1.844, 3.371], [8.13, 0.433, 0.703], [5.392, 3.115, 7.724], [3.991, 10.423, 4.965], [1.026, 7.876, 8.914], [9.05, 9.369, 3.719], [0.102, 0.196, 1.512], [3.232, 1.823, 9.731], [5.278, 7.993, 4.352], [2.221, 2.334, 3.987], [2.636, 7.35, 6.559], [0.252, 7.067, 3.238], [4.386, 3.715, 1.707], [2.347, 5.931, 0.572], [3.64, 4.998, 7.491], [1.775, 2.771, 6.712], [1.354, 10.259, 7.275], [5.873, 9.789, 10.423], [0.706, 5.571, 7.023], [0.19, 0.318, 4.145], [8.152, 3.106, 0.647], [10.525, 7.953, 5.933], [9.169, 5.818, 0.972], [6.933, 10.287, 4.995], [6.361, 0.682, 8.029], [7.881, 7.047, 5.59], [7.133, 4.101, 9.439], [2.963, 9.824, 9.91], [0.16, 5.7, 10.005], [10.624, 3.234, 0.583], [8.098, 4.41, 2.905], [4.623, 9.231, 7.953], [0.961, 4.703, 4.742], [3.351, 7.255, 9.198], [3.626, 4.324, 4.205], [9.502, 3.586, 8.131], [10.227, 1.704, 6.246], [6.536, 9.286, 2.273], [5.703, 1.631, 10.517], [0.57, 7.889, 0.89], [5.495, 6.853, 7.102], [2.514, 2.021, 1.475], [4.407, 0.3, 2.392], [5.893, 7.105, 9.531], [9.091, 10.141, 6.661], [2.929, 7.0, 3.898], [0.613, 0.966, 9.667], [7.197, 4.858, 7.196], [8.925, 4.441, 5.399], [1.797, 9.127, 4.359], [9.005, 6.75, 8.451], [6.552, 5.59, 0.996], [6.263, 2.275, 2.366], [8.615, 1.295, 8.849], [4.53, 4.301, 9.995], [8.107, 8.411, 0.023], [6.406, 4.945, 4.792], [7.137, 8.814, 7.974], [7.57, 7.093, 2.583], [1.653, 4.365, 2.337], [2.258, 9.48, 1.823]], "Si": [[5.731, 8.036, 8.168], [2.101, 3.97, 3.867], [7.659, 5.409, 5.754], [7.87, 5.644, 1.975]], "Y": [[4.404, 6.114, 5.246], [1.913, 0.676, 5.449]]}}, "run_times": ["melt and quench on the learned potential PET-MAD-S 1.6 (with VASP's single points, to correct its pressure), 6 runs (98 to 101 atoms): 5,364 to 11,746 s each on 4 vCPUs (AMD EPYC).", "r²SCAN+rVV10 relaxation in VASP, 6 runs (98 to 101 atoms): 252 to 369 s each on 16 vCPUs (AMD EPYC, Intel Xeon).", "r²SCAN response to a field in VASP, 4 runs (98 to 101 atoms): 841 to 1,843 s each on 16 vCPUs (AMD EPYC, Intel Xeon).", "r²SCAN+rVV10 force constants in VASP, 4 runs (98 to 101 atoms): 443 to 959 s each on 16 vCPUs (AMD EPYC, Intel Xeon).", "r²SCAN+rVV10 elastic constants in VASP, 6 runs (98 to 101 atoms): 785 to 1,467 s each on 16 vCPUs (AMD EPYC, Intel Xeon).", "HSE06 levels in VASP, 4 runs (98 to 101 atoms): 184 to 274 s each on 16 vCPUs (AMD EPYC).", "r²SCAN optical spectrum in VASP, 4 runs (98 to 101 atoms): 352 to 812 s each on 16 vCPUs (AMD EPYC, Intel Xeon)."]}